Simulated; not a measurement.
{"formula": "SO3", "space_group": "P2_1/c", "property": "Seebeck coefficient against doping and temperature", "of": {"carriers": "holes"}, "method": {"name": "Boltzmann equation at a constant relaxation time, on r²SCAN's bands with spin–orbit coupling and without rVV10", "program": "The DFT code and BoltzTraP2 26.3.1", "known_error": "In our only tests with gaps over 1 eV in r²SCAN, on three oxides and TiCoSb, whose gaps reach 2.2 eV, it fell short of all 14 measured coefficients, typically by a third. Our checks add no k-points between the lines that a note describes, so a value can occasionally be off by several times what they show, above all where many bands cross near an edge, as in a supercell."}, "notes": ["Each mass is that of one parabolic band with as many holes and the same conductivity or Seebeck coefficient.", "The values without an axis are for grains of all orientations side by side. In so low a symmetry the axes are the conductivity's principal ones, which are found anew at each doping and temperature.", "While one sign of carrier conducts, the coefficient depends on how the relaxation time changes with energy, and not on its length. The second set of values has scattering in proportion to the density of states, which in doped crystals missed measurements by more, nearly always falling short, and sometimes had the wrong sign.", "Doping only moves the Fermi level in the static crystal's bands, which is crude at 10²¹ per cm³. Phonon drag and polarons are left out, and whether the crystal can be so doped or so heated isn't calculated.", "The remaining notes are on the crystal's structure and ground state.", "The gap in r²SCAN+rVV10 is typically 20 to 30% too narrow, by our tests."], "caution": "Some of these results are doubtful; see the notes after them.", "structure": {"cell": {"a": 6.062, "b": 4.03, "c": 8.85, "beta": 109.95}, "sites": [["S", "4e", 0.1807, 0.024, 0.295], ["O", "4e", 0.0029, 0.2268, 0.6645], ["O", "4e", 0.2868, 0.1961, 0.4403], ["O", "4e", 0.2977, 0.6472, 0.7059]], "relaxed_in": "r²SCAN+rVV10", "starting_structure": "a measured one from the Crystallography Open Database"}, "values": {"net_doping_per_cm3": [1e+18, 1e+19, 1e+20, 1e+21], "seebeck_coefficient_microvolt_per_K": {"300 K": [687, 489, 294, 125], "600 K": [788, 590, 393, 203], "900 K": [840, 642, 444, 249]}, "seebeck_coefficient_with_scattering_by_density_of_states_microvolt_per_K": {"300 K": [622, 424, 229, 57], "600 K": [718, 519, 322, 131], "900 K": [777, 578, 380, 186]}, "seebeck_coefficient_by_axis_microvolt_per_K": {"best conducting": {"300 K": [678, 480, 285, 113], "600 K": [775, 576, 379, 189], "900 K": [828, 630, 432, 237]}, "second": {"300 K": [693, 495, 301, 131], "600 K": [792, 594, 396, 206], "900 K": [842, 643, 445, 250]}, "third": {"300 K": [703, 505, 311, 148], "600 K": [815, 617, 420, 230], "900 K": [862, 664, 465, 270]}}, "conductivity_over_relaxation_time_1e18_per_ohm_m_s": {"300 K": [0.0057, 0.057, 0.56, 4.6], "600 K": [0.0034, 0.034, 0.34, 3.0], "900 K": [0.0023, 0.023, 0.23, 2.1]}, "conductivity_over_relaxation_time_by_axis_1e18_per_ohm_m_s": {"best conducting": {"300 K": [0.009, 0.09, 0.88, 6.9], "600 K": [0.0049, 0.049, 0.48, 4.2], "900 K": [0.0031, 0.031, 0.3, 2.8]}, "second": {"300 K": [0.0052, 0.052, 0.51, 4.4], "600 K": [0.0033, 0.033, 0.32, 2.9], "900 K": [0.0022, 0.022, 0.22, 2.0]}, "third": {"300 K": [0.0029, 0.029, 0.29, 2.6], "600 K": [0.0021, 0.021, 0.21, 2.0], "900 K": [0.0016, 0.016, 0.16, 1.5]}}, "fermi_level_below_the_valence_band_top_eV": {"300 K": [-0.14, -0.08, -0.02, 0.06], "600 K": [-0.36, -0.24, -0.12, 0.01], "900 K": [-0.61, -0.43, -0.25, -0.06]}, "conductivity_mass_in_electron_masses": {"300 K": [4.9, 4.9, 5.0, 6.1], "600 K": [8.2, 8.2, 8.3, 9.4], "900 K": [12, 12, 13, 14]}, "seebeck_mass_in_electron_masses": {"300 K": [4.5, 4.5, 4.5, 4.8], "600 K": [4.9, 4.9, 4.9, 4.9], "900 K": [4.9, 4.9, 4.9, 4.8]}, "highest_power_factor_over_relaxation_time_1e10_W_per_m_K2_s": {"300 K": 7.5, "600 K": 12, "900 K": 13}, "doping_at_that_power_factor_per_cm3": {"300 K": 6e+20, "600 K": 1e+21, "900 K": 1e+21}, "seebeck_coefficient_at_that_power_factor_microvolt_per_K": {"300 K": 154, "600 K": 203, "900 K": 249}, "gap_of_these_bands_eV": 6.16}, "ground_state": {"method": "r²SCAN+rVV10", "program": "dft", "energy_above_hull_meV_per_atom": 0, "magnetic_order": "none"}, "notes_on_the_results": {"notes": ["The bands have a gap of 6.16 eV, against a gap of 6.16 eV without spin–orbit coupling.", "Within 0.3 eV of their top, the valence bands have maxima at the zone-boundary point k = (0.5, 0, 0) (one valley), at the zone-boundary point k = (0.5, 0, 0) (one valley, 0.14 eV lower), at Γ (one valley, 0.26 eV lower) and at a point near k = (0.25, 0.21, −0.58) (4 valleys, 0.27 eV lower). Here k is in the reciprocal axes of the conventional cell. Valleys with a barrier of under 15 meV between them count as one. Where two bands cross, the interpolation can make the crossing look like a valley.", "The sums count the calculated bands' states within 1.2 eV of the band edges, with BoltzTraP2's limit on the Fermi function's argument (fd._FD_XMAX) set to 60. For the second set, our script finds the mean squared velocity at each energy in bins of 0.005 meV, on up to eight randomly shifted k-meshes.", "BoltzTraP2 interpolated the bands from 424 k-points that symmetry leaves distinct, and misses further points near the edges by about 1 meV. The crystal's lattice planes lie up to 8.3 Å apart, so each k-point near a band edge was put on a line of 16 across the zone, at right angles to those planes. As a check, the sums were repeated with lines of half as many, and with a Fourier series that is smoother from one line to the next, each time with other random shifts. That changes the given tables of Seebeck coefficients and conductivities by 3% or less, with a coefficient's size taken as at least 86 μV/K and at most 500.", "The highest power factor is sought among the dopings of 10¹⁷ to 10²¹ per cm³ that give the coefficient the carriers' own sign, and leave the Fermi level within 0.5 eV of the gap. At 600 and 900 K it is still rising at one of those limits.", "The remaining notes are on the crystal's structure and ground state.", "Its volume ends 8% smaller than in the measured structure from which it began. The calculation leaves out thermal and zero-point expansion."]}, "run_times": {"this_property": ["r²SCAN single point (16 atoms, 50 k-points): 6 s on 4 vCPUs (AMD EPYC).", "r²SCAN single point (16 atoms, 200 k-points): 3 s on 16 vCPUs (AMD EPYC).", "r²SCAN single point with band energies (16 atoms, 50 k-points, bands at 112 k-points): 5 s on 16 vCPUs (AMD EPYC).", "r²SCAN single point with band energies (16 atoms, 50 k-points, bands at 21 k-points): 8 s on 4 vCPUs (AMD EPYC).", "r²SCAN+SOC single point with band energies, 4 runs (16 atoms, 50 k-points): from 51 s (bands at 63 k-points) to 3.4 min (bands at 153 k-points) on 16 vCPUs, summing to 8.8 min.", "BoltzTraP2, band interpolation and Boltzmann transport, 3 runs (16 atoms, 14 bands): from 32 s (216 irreducible k-points) to 39 s (424 irreducible k-points) on 4 vCPUs (AMD EPYC), summing to 1.8 min.", "BoltzTraP2, band interpolation and search for valleys (16 atoms, 14 bands, 124 irreducible k-points): 2 s on 4 vCPUs (AMD EPYC).", "Together these used 2.5 vCPU-hours."]}}